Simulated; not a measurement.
{"formula": "ZrVCu", "space_group": "Amm2", "property": "electric field gradients and quadrupole couplings", "method": {"name": "r²SCAN", "program": "dft", "known_error": "In our tests on 74 crystals, none a known magnet or with a U, 83 quadrupole couplings lay typically 10% from the measured ones, but small ones can be far off, and in four salts with nearly degenerate d orbitals Fe's Mössbauer splittings were mostly 1.6 to 3 times too large."}, "notes": ["The gradients are for atoms at rest. Vzz is the tensor's principal value of largest size. A coupling is the size of eQVzz/h, for the isotope's tabulated quadrupole moment Q (Stone, IAEA, INDC(NDS)-0833, 2021). A site's number counts its element's sites in the structure's order.", "The gradients are those of the magnetic state, whose order, uneven filling of the orbitals or slight distortion can give a site a gradient or an asymmetry that the structure's symmetry forbids. Where it makes a site's atoms differ, the largest is given. An NQR line leaves out the hyperfine field of that order, which would split it.", "The remaining notes are on the crystal's structure and ground state.", "r²SCAN can give a metal moments that are too large, or that the real one lacks, and can choose the wrong order.", "r²SCAN's large moments on V made several metals' volumes over 5% too large in our tests."], "caution": "The crystal's structure or ground state is in some doubt; see the notes after the results.", "values": {"sites": {"Zr1": {"Vzz_1e21_V_per_m2": -1.57, "asymmetry": 0.02, "isotope": "91Zr", "quadrupole_coupling_size_MHz": 6.66, "highest_NQR_line_MHz": 2.0}, "Zr2": {"Vzz_1e21_V_per_m2": -1.74, "asymmetry": 0.3, "isotope": "91Zr", "quadrupole_coupling_size_MHz": 7.42, "highest_NQR_line_MHz": 2.19}, "V1": {"Vzz_1e21_V_per_m2": -1.89, "asymmetry": 0.45, "isotope": "51V", "quadrupole_coupling_size_MHz": 2.37, "highest_NQR_line_MHz": 0.497}, "V2": {"Vzz_1e21_V_per_m2": -2.54, "asymmetry": 0.64, "isotope": "51V", "quadrupole_coupling_size_MHz": 3.19, "highest_NQR_line_MHz": 0.654}, "V3": {"Vzz_1e21_V_per_m2": 2.22, "asymmetry": 0.36, "isotope": "51V", "quadrupole_coupling_size_MHz": 2.79, "highest_NQR_line_MHz": 0.589}, "Cu1": {"Vzz_1e21_V_per_m2": 0.32, "asymmetry": 0.43, "Vzz_axis": "at 64° to its shortest bond (to V)", "isotope": "63Cu", "quadrupole_coupling_size_MHz": 1.72, "highest_NQR_line_MHz": 0.886}, "Cu2": {"Vzz_1e21_V_per_m2": -0.81, "asymmetry": 0.73, "Vzz_axis": "towards a neighbouring V", "isotope": "63Cu", "quadrupole_coupling_size_MHz": 4.32, "highest_NQR_line_MHz": 2.34}}}, "structure": {"cell": {"a": 8.35, "b": 5.104, "c": 9.044}, "sites": [["Zr", "4c", 0.1935, 0, 0], ["Zr", "4c", 0.3147, 0, 0.3336], ["V", "2a", 0, 0, 0.4828], ["V", "2b", 0.5, 0, 0.8186], ["V", "4d", 0, 0.2432, 0.2443], ["Cu", "4c", 0.2533, 0, 0.6584], ["Cu", "4e", 0.5, 0.2456, 0.0724]], "relaxed_in": "r²SCAN", "starting_structure": "a calculated one from the Alexandria database"}, "ground_state": {"method": "r²SCAN", "program": "dft", "energy_above_hull_meV_per_atom": 53, "magnetic_order": "ferrimagnetic", "kind_of_order_is_decided_in_this_method": false}, "notes_on_the_results": {"notes": ["By Löwdin's projections, Cu1's d orbitals hold 9.63 electrons, and dxy + dx²−y² − (dxz + dyz)/2 − dz² is 0.00, with z along the axis of Vzz; Cu2's d orbitals hold 9.67 electrons, and dxy + dx²−y² − (dxz + dyz)/2 − dz² is +0.03, with z along the axis of Vzz. These counts move charge from anions to cations, so they compare only between sites with like neighbours, and to about 0.03 electron. A positive imbalance makes Vzz more positive, but uneven p orbitals, which aren't counted, often outweigh it.", "At Zr1, Zr2, V1, V2 and V3, a coarser mesh of k-points may change the gradient by up to a quarter, or by 0.04 × 10²¹ V/m² where it is small.", "The remaining notes are on the crystal's structure and ground state.", "The magnetic order is undecided, since the lowest states are too close to rank with confidence."]}, "run_times": {"this_property": ["r²SCAN single point with electric field gradients, 2 runs (12 atoms, spin-polarised): 64 s (500 k-points) and 2.6 min (1,080 k-points) on 16 vCPUs (AMD EPYC).", "r²SCAN single point (12 atoms, 480 k-points, spin-polarised): 1.9 min on 16 vCPUs (AMD EPYC).", "Together these used 89 vCPU-minutes."]}}